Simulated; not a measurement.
{"series": "CCHCHCHC* → CCHCCHC* + H*, on the clean faces of conductors", "what_changes": "the face", "about": "These values are gathered from the members' own records, and the series may have further members that aren't given here. A pair of members is compared in the methods that have both. The methods disagree on it if two put it in opposite orders, each by more than any stated margin, and it's otherwise too close to tell if one is within that margin. Signs are counted likewise. A percentage is null where the mean size is within the margin. Agreement between methods doesn't show that they're right.", "quantities": [{"quantity": "the reaction's energy, in eV", "methods_and_checks": ["Plane-wave PAW DFT. rev-vdW-DF2 made the structures and vibrations, from starts that learned potentials proposed, and r²SCAN+rVV10, optB88-vdW and RPBE are single points on those structures. optB88-vdW is close kin to rev-vdW-DF2, so their agreement shows little, and RPBE has no dispersion, so it binds large fragments too weakly. A star marks what is adsorbed. Each fragment is alone in its cell on a clean face, where a film that grows is crowded and rough. Energies are electronic, with no zero-point energy unless they say so. Against 9 binding energies of H, O and small molecules on Ru, Rh and Ir, derived from measurements, the mean absolute error was 0.33 eV (29% of the mean size) in rev-vdW-DF2, 0.49 (43%) in r²SCAN+rVV10, 0.33 (29%) in optB88-vdW and 0.29 (25%) in RPBE. In rev-vdW-DF2, all of them were too strong. RPBE's error is mostly that of NH₃ and two alkanes, which it binds too weakly or not at all. In rev-vdW-DF2, 7 differences between them of over 0.2 eV (0.61 on average) were 25% off, and 100% had the right sign. So rev-vdW-DF2 missed our pass mark (0.2 eV and 25%, with differences under 50% off and 85% right in sign). Trends between faces are barely tested. No measured case had a halogen, a precursor or a large ligand, or was on Mo or a compound."], "members": [{"member": "Co(0001)", "note": "CCHCCHC* changes the cell's moment by -4.6 μB in rev-vdW-DF2, but by -2.6 in r²SCAN+rVV10, so their magnetic states may differ.", "rev-vdW-DF2": 0.49, "r²SCAN+rVV10": 0.73, "optB88-vdW": 0.69, "RPBE": 1.01}, {"member": "Ni(111)", "rev-vdW-DF2": 0.67, "r²SCAN+rVV10": 0.57, "optB88-vdW": 0.84, "RPBE": 1.11}, {"member": "Ru(0001)", "rev-vdW-DF2": 0.57, "r²SCAN+rVV10": 0.56, "optB88-vdW": 0.7, "RPBE": 0.69}, {"member": "TiSi(210)", "rev-vdW-DF2": 0.33, "r²SCAN+rVV10": 0.37, "optB88-vdW": 0.41, "RPBE": 0.52}], "agreement": {"margin": 0.05, "all methods but RPBE": {"on_each_member's_sign": {"agree": 4, "disagree": 0}, "on_each_pair's_order": {"agree": 3, "disagree": 2, "too_close_to_tell": 1}}, "all methods": {"on_each_member's_sign": {"agree": 4, "disagree": 0}, "on_each_pair's_order": {"agree": 3, "disagree": 2, "too_close_to_tell": 1}}, "r²SCAN+rVV10 against rev-vdW-DF2": {"on_each_member's_sign": {"agree": 4, "disagree": 0}, "on_each_pair's_order": {"agree": 3, "disagree": 2, "too_close_to_tell": 1}, "mean_difference": 0.0425, "mean_absolute_difference_as_percent_of_the_mean_size": 18.9, "mean_absolute_difference_in_changes_between_members_as_percent_of_their_mean_size": 97.3}, "optB88-vdW against rev-vdW-DF2": {"on_each_member's_sign": {"agree": 4, "disagree": 0}, "on_each_pair's_order": {"agree": 5, "disagree": 0, "too_close_to_tell": 1}, "mean_difference": 0.145, "mean_absolute_difference_as_percent_of_the_mean_size": 28.2, "mean_absolute_difference_in_changes_between_members_as_percent_of_their_mean_size": 36.4}, "RPBE against rev-vdW-DF2": {"on_each_member's_sign": {"agree": 4, "disagree": 0}, "on_each_pair's_order": {"agree": 5, "disagree": 1}, "mean_difference": 0.318, "mean_absolute_difference_as_percent_of_the_mean_size": 61.7, "mean_absolute_difference_in_changes_between_members_as_percent_of_their_mean_size": 131.8}}}, {"quantity": "the barrier, as the rise from the reactants to the highest of them, the top and the products, in eV", "methods_and_checks": ["Plane-wave PAW DFT. rev-vdW-DF2 made the structures and vibrations, from starts that learned potentials proposed, and r²SCAN+rVV10, optB88-vdW and RPBE are single points on those structures. optB88-vdW is close kin to rev-vdW-DF2, so their agreement shows little, and RPBE has no dispersion, so it binds large fragments too weakly. A star marks what is adsorbed. Each fragment is alone in its cell on a clean face, where a film that grows is crowded and rough. Energies are electronic, with no zero-point energy unless they say so. Against 15 barriers of small molecules on Ru, Rh, Ir and NiAl, derived from measurements (three are those of functionals that match molecular beams, one of them RPBE), the mean absolute error was 0.41 eV (46% of the mean size) in rev-vdW-DF2, 0.50 (55%) in r²SCAN+rVV10, 0.35 (39%) in optB88-vdW and 0.16 (18%) in RPBE. On average rev-vdW-DF2 put the 7 from the gas 0.56 eV (77%) too low, the 5 splittings on the surface 0.29 eV (31%) too low and the 3 recombinations 0.28 eV (22%) too high. In rev-vdW-DF2, 29 differences between them of over 0.2 eV (0.87 on average) were 58% off, and 86% had the right sign. So rev-vdW-DF2 missed our pass mark (0.2 eV and 25%, with differences under 50% off and 85% right in sign). RPBE met it. Trends between faces are barely tested. No measured case had a halogen, a precursor or a large ligand, or was on Mo or a silicide."], "members": [{"member": "Co(0001)", "note": "CCHCCHC* changes the cell's moment by -4.6 μB in rev-vdW-DF2, but by -2.6 in r²SCAN+rVV10, so their magnetic states may differ. The top changes the cell's moment by -4.8 μB in rev-vdW-DF2, but by -2.5 in r²SCAN+rVV10, so their magnetic states may differ.", "rev-vdW-DF2": 0.98, "r²SCAN+rVV10": 1.3, "optB88-vdW": 1.2, "RPBE": 1.53}, {"member": "Ni(111)", "rev-vdW-DF2": 1.23, "r²SCAN+rVV10": 1.12, "optB88-vdW": 1.42, "RPBE": 1.68}, {"member": "Ru(0001)", "rev-vdW-DF2": 1.16, "r²SCAN+rVV10": 1.18, "optB88-vdW": 1.29, "RPBE": 1.28}, {"member": "TiSi(210)", "rev-vdW-DF2": 1.14, "r²SCAN+rVV10": 1.21, "optB88-vdW": 1.24, "RPBE": 1.25}], "agreement": {"margin": 0.05, "all methods but RPBE": {"on_each_member's_sign": {"agree": 4, "disagree": 0}, "on_each_pair's_order": {"agree": 0, "disagree": 5, "too_close_to_tell": 1}}, "all methods": {"on_each_member's_sign": {"agree": 4, "disagree": 0}, "on_each_pair's_order": {"agree": 0, "disagree": 5, "too_close_to_tell": 1}}, "r²SCAN+rVV10 against rev-vdW-DF2": {"on_each_member's_sign": {"agree": 4, "disagree": 0}, "on_each_pair's_order": {"agree": 0, "disagree": 5, "too_close_to_tell": 1}, "mean_difference": 0.075, "mean_absolute_difference_as_percent_of_the_mean_size": 11.5, "mean_absolute_difference_in_changes_between_members_as_percent_of_their_mean_size": 174.0}, "optB88-vdW against rev-vdW-DF2": {"on_each_member's_sign": {"agree": 4, "disagree": 0}, "on_each_pair's_order": {"agree": 4, "disagree": 0, "too_close_to_tell": 2}, "mean_difference": 0.16, "mean_absolute_difference_as_percent_of_the_mean_size": 14.2, "mean_absolute_difference_in_changes_between_members_as_percent_of_their_mean_size": 54.5}, "RPBE against rev-vdW-DF2": {"on_each_member's_sign": {"agree": 4, "disagree": 0}, "on_each_pair's_order": {"agree": 3, "disagree": 2, "too_close_to_tell": 1}, "mean_difference": 0.308, "mean_absolute_difference_as_percent_of_the_mean_size": 27.3, "mean_absolute_difference_in_changes_between_members_as_percent_of_their_mean_size": 214.3}}}]}